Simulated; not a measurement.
{"formula": "Ti2MnFeIr2Al2", "space_group": "P-4m2", "property": "relaxed structure and formation energy", "method": {"name": "r²SCAN", "program": "dft", "known_error": "On magnetic metals in our tests, it missed measured formation enthalpies by 0.08 eV per atom and volumes by 2% on average. Its competing phases and elements may have used any of our builds. Put on one zero, their energies agreed within 0.13 meV per atom in nine of ten, but about one magnetic run in fifty ended in another state."}, "notes": ["A learned potential took the relaxation's first steps, and DFT finished it. No distortion of lower symmetry was looked for, except any that an order of spins or orbitals brings, so the crystal may be unstable against one.", "The values with spin–orbit coupling rest on a further run, with no atom moved and the spins started along c. All the others leave it out.", "The hull is built from a list of measured and predicted phases of these elements, in the same method. Most of those were relaxed by a learned potential and then loosely by DFT, which in a few left the potential's cell as it was.", "In our tests the cohesive energies of 22 transition metals missed by 0.4 eV per atom on average, and a compound carries its elements' errors in proportion.", "The states at the Fermi level are averaged over about 0.1 eV.", "A label such as Ir1 counts that element's sites, in the structure's order.", "Our list of phases has no other structure of this formula, so none was compared.", "r²SCAN puts the magnetic metals Cr, Fe and Co too low in energy beside many of their compounds, so one that has been made can seem unstable, most of all where that element is among its competing phases. In our tests, the formation energies of CoSb, Co₂P, Zr₂Co, HfCo₂, FeGe, FeSi and Cr₃Si lay about 0.1 to 0.2 eV per atom above measured ones, but those of Pt's alloys with Cr or Fe (CrPt₃, FePt, FePt₃ and Fe₃Pt) lay about as far below.", "r²SCAN can give a metal moments that are too large, or that the real one lacks, and can choose the wrong order."], "values": {"formation_energy_eV_per_atom": -0.749, "energy_above_hull_meV_per_atom": 18, "cohesive_energy_eV_per_atom": 5.59, "band_gap_eV": 0.0, "states_at_fermi_level_per_eV_per_atom": 0.49, "unenhanced_sommerfeld_coefficient_mJ_per_K2_per_mol_of_atoms": 1.16, "density_g_per_cm3": 9.61, "volume_Å3_per_atom": 13.93, "magnetic_order": "ferrimagnetic", "kind_of_order_is_decided_in_this_method": true, "net_moment_μB_per_formula_unit": 2.12, "formation_energy_with_spin_orbit_eV_per_atom": -0.744, "band_gap_with_spin_orbit_eV": 0.0, "states_at_fermi_level_with_spin_orbit_per_eV_per_atom": 0.5, "dimensions_of_bonding": 3, "is_polar": false, "nearest_neighbours_Å": {"Ti–Fe": 2.58, "Ti–Ir": 2.58, "Fe–Al": 2.6, "Ir–Al": 2.6, "Mn–Al": 2.65}, "neighbours": {"Ti": "2 Fe at 2.58 Å, 4 Ir (2 at 2.58 and 2 at 2.67 Å), 2 Mn at 2.67 Å and 5 Al (1 at 2.97 and 4 at 3.00 Å)", "Mn": "4 Al at 2.65 Å, 4 Ti at 2.67 Å and 6 Ir (4 at 3.00 and 2 at 3.10 Å)", "Fe": "4 Ti at 2.58 Å, 4 Al at 2.60 Å and 6 Ir (4 at 3.00 and 2 at 3.10 Å)", "Ir1": "4 Al at 2.65 Å, 4 Ti at 2.67 Å, 4 Mn at 3.00 Å and 2 Fe at 3.10 Å", "Ir2": "4 Ti at 2.58 Å, 4 Al at 2.60 Å, 4 Fe at 3.00 Å and 2 Mn at 3.10 Å", "Al": "2 Fe at 2.60 Å, 4 Ir (2 at 2.60 and 2 at 2.65 Å), 2 Mn at 2.65 Å and 5 Ti (1 at 2.97 and 4 at 3.00 Å)"}, "lowest_mixture_of_other_formulas": [{"formula": "TiFeIrAl", "space_group": "F-43m", "share_of_atoms": 0.5, "formation_energy_eV_per_atom": -0.789, "structure_is_from": "Alexandria"}, {"formula": "TiMnIrAl", "space_group": "I-4m2", "share_of_atoms": 0.5, "formation_energy_eV_per_atom": -0.745, "structure_is_from": "OQMD"}], "energy_above_that_mixture_meV_per_atom": 18}, "structure": {"cell": {"a": 4.242, "c": 6.193}, "sites": [["Ti", "2g", 0, 0.5, 0.2629], ["Mn", "1a", 0, 0, 0], ["Fe", "1c", 0.5, 0.5, 0.5], ["Ir", "1b", 0.5, 0.5, 0], ["Ir", "1d", 0, 0, 0.5], ["Al", "2g", 0, 0.5, 0.7423]], "relaxed_in": "r²SCAN", "before_relaxation": {"source": "a calculated one from the Open Quantum Materials Database", "space_group": "P-4m2", "cell": {"a": 4.243, "c": 5.994}, "sites": [["Ti", "2g", 0, 0.5, 0.2503], ["Mn", "1a", 0, 0, 0], ["Fe", "1c", 0.5, 0.5, 0.5], ["Ir", "1b", 0.5, 0.5, 0], ["Ir", "1d", 0, 0, 0.5], ["Al", "2g", 0, 0.5, 0.7496]]}}, "notes_on_the_results": {"notes": ["The formation energy is relative to ω-Ti (lower in r²SCAN than its usual form), antiferromagnetic δ-Mn (lower in r²SCAN than its usual form), ferromagnetic bcc Fe, fcc Ir and fcc Al."]}, "run_times": {"relaxation_and_ground_state": ["The learned potential PET-OMat, first guess at the structure, which DFT may not use (8 atoms): 12 s on 4 vCPUs (Intel Xeon).", "r²SCAN single point, 12 runs: from 11 s (8 atoms, 400 k-points, light settings) to 60 s (16 atoms, 200 k-points, spin-polarised, light settings) on 4 vCPUs (AMD EPYC), summing to 6.8 min.", "r²SCAN single point, 10 runs (spin-polarised, light settings): from 14 s (16 atoms, 200 k-points) to 73 s (32 atoms, 128 k-points) on 16 vCPUs (AMD EPYC), summing to 4.8 min.", "r²SCAN relaxation, 9 runs (spin-polarised): from 16 s (8 atoms, 294 k-points, 6 steps) to 1.8 min (32 atoms, 112 k-points, 4 steps) on 16 vCPUs (AMD EPYC), summing to 4.5 min.", "r²SCAN single point, 9 runs (spin-polarised, light settings): from 45 s (8 atoms, 400 k-points) to 91 s (16 atoms, 200 k-points) on 4 vCPUs (AMD EPYC), summing to 8.8 min.", "r²SCAN single point with band energies (8 atoms, 810 k-points, bands at 193 k-points, spin-polarised): 27 s on 16 vCPUs (AMD EPYC).", "r²SCAN single point with density of states (8 atoms, 245 k-points, 1,960-point k-mesh for the density of states, spin-polarised): 12 s on 16 vCPUs (AMD EPYC).", "r²SCAN+SOC single point with density of states (8 atoms, 245 k-points, 1,960-point k-mesh for the density of states): 86 s on 16 vCPUs (AMD EPYC).", "Together these used 4.1 vCPU-hours."]}}